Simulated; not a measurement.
{"formula": "Rb2NaI3", "space_group": "Immm", "property": "refractive index and optical absorption", "method": {"name": "r²SCAN with spin–orbit coupling, by independent particles, with the shift that would give HSE06's gap without the coupling, and without excitons, local fields or phonons", "program": "dft", "known_error": "In our tests it missed 15 measured gaps of compounds of Tl, Pb or Bi by 0.4 eV on average, mostly too low, and eight refractive indices were 4% too high."}, "notes": ["Each transition is smeared by 0.1 eV, which limits how well an onset is placed.", "The onsets rest on HSE06's gap, which is too narrow in such halides, and leave out excitons, which lower a real edge and so take back part of that error. In our tests on five, that gap lay from 1.5 eV under the measured edge of absorption to 0.3 above it.", "The remaining notes are on the crystal's structure and ground state.", "The gap of a halide in r²SCAN+rVV10 is typically 25 to 35% too narrow, by our tests.", "With spin–orbit coupling a gap in r²SCAN+rVV10 is usually too narrow, so it needn't be nearer the real one than the gap without."], "structure": {"cell": {"a": 4.866, "b": 7.101, "c": 15.023}, "sites": [["Rb", "4i", 0, 0, 0.3272], ["Na", "2a", 0, 0, 0], ["I", "2d", 0.5, 0, 0.5], ["I", "4j", 0.5, 0, 0.1453]], "relaxed_in": "r²SCAN+rVV10", "starting_structure": "a calculated one from the Alexandria database"}, "values": {"refractive_index_at_long_wavelengths": 1.74, "electronic_permittivity": 3.04, "refractive_index_at_589_nm": 1.79, "refractive_index_at_589_nm_by_polarisation": {"along a": 1.78, "along b": 1.79, "along c": 1.79}, "birefringence_at_long_wavelengths": 0.006, "birefringence_at_589_nm": 0.007, "abbe_number": 25, "onset_of_direct_absorption_at_1_per_μm_eV": 4.41, "onset_above_band_gap_eV": 0.06, "onset_of_direct_absorption_at_10_per_μm_eV": 5.57, "direct_absorption_at_589_nm_per_μm": 0, "efficiency_of_an_ideal_solar_cell_0.5_μm_thick_by_direct_absorption_percent": 0.0}, "ground_state": {"method": "r²SCAN+rVV10", "program": "dft", "energy_above_hull_meV_per_atom": 28, "magnetic_order": "none"}, "notes_on_the_results": {"notes": ["Every transition is moved up by 0.36 eV, which without the coupling would make the least direct gap 4.63 eV, as in HSE06. The coupling narrows r²SCAN's least direct gap by 0.28 eV, to 3.99 eV, which the shift makes 4.35 eV. It narrows r²SCAN's band gap by 0.28 eV, and the same change turns the 4.63 eV in HSE06 into 4.35 eV.", "The polarisations' onsets lie close together: their spread, from where one reaches 1 per μm to where all do, is 0.04 eV.", "Up to 11 eV, the mean ε₂, smoothed by 0.1 eV, has peaks of 4.6 at 6.9 eV and 4.6 at 8.4 eV.", "Without the coupling, by the same functional and shift, absorption would reach 1 per μm at 4.70 eV, which is 0.07 eV above its band gap of 4.63 eV; the spread between polarisations would be 0.09 eV; the index at 589 nm would be 1.78; the Abbe number would be 26.0; a film's efficiency would be 0.0%."]}, "run_times": {"this_property": ["r²SCAN single point, 2 runs (6 atoms): 6 s (48 k-points) and 19 s (144 k-points) on 4 vCPUs (Intel Xeon).", "r²SCAN single point with band energies, 2 runs (6 atoms, 48 k-points): 8 s (bands at 4 k-points) and 13 s (bands at 42 k-points) on 4 vCPUs (Intel Xeon).", "HSE06 single point with band energies (6 atoms, 32 k-points, bands at 3 k-points): 9 s on 16 vCPUs (Intel Xeon).", "r²SCAN+SOC single point with band energies (6 atoms, 48 k-points, with a search for the band edges over many further k-points): 12 s on 16 vCPUs (Intel Xeon).", "r²SCAN+SOC single point with independent-particle optics (6 atoms, 48 k-points, 3,072-point k-mesh for the optics, 166 bands): 7.3 min on 16 vCPUs (Intel Xeon).", "r²SCAN single point with independent-particle optics (6 atoms, 48 k-points, 3,072-point k-mesh for the optics, 83 bands): 56 s on 16 vCPUs (Intel Xeon).", "r²SCAN single point with independent-particle optics (6 atoms, 64 k-points, 32-point k-mesh for the optics, 83 bands, k·p interpolation between the k-points): 61 s on 4 vCPUs (Intel Xeon).", "Together these used 2.4 vCPU-hours."]}}